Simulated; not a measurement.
{"formula": "FeICl5", "space_group": "C2/c", "property": "effective masses", "method": {"name": "r²SCAN+U+rVV10 without spin–orbit coupling or phonons, as the bare bands' conductivity masses, averaged over each edge's carriers at 300 K", "program": "The DFT code and BoltzTraP2 26.3.1", "known_error": "We have no test on magnets, whose masses depend strongly on the functional and the U."}, "notes": ["A carrier's mass is the harmonic mean over directions.", "The distance to the next band is the least at one k-point, among the states within 0.1 eV of the edge.", "A density-of-states mass is that of one band with both spins which would hold as many carriers.", "Spin–orbit coupling on its heavy atoms can change the masses markedly.", "The moments are held in their order, which a real crystal may have lost at 300 K. Another order, even of nearly the same energy, can halve or double a heavy mass.", "These masses can depend strongly on the U, and with the same U two codes differed by a quarter in one of our tests. Real carriers in such a crystal may hop as small polarons, which are left out.", "Coordinates of k are in the reciprocal axes of the conventional cell.", "The remaining notes are on the crystal's structure and ground state.", "In our tests on five chlorides and bromides, the gap in r²SCAN with a U was up to 1.5 eV too narrow.", "r²SCAN+U+rVV10 can choose the wrong magnetic order, or give one to a crystal that really has none."], "caution": "Some of these results are doubtful; see the notes after them.", "structure": {"cell": {"a": 7.944, "b": 12.245, "c": 8.651, "beta": 90.79}, "sites": [["Fe", "4e", 0, 0.2722, 0.25], ["I", "4a", 0, 0, 0], ["Cl", "4e", 0, 0.887, 0.25], ["Cl", "8f", -0.0828, 0.3666, 0.0517], ["Cl", "8f", 0.2097, 0.1597, 0.1785]], "relaxed_in": "r²SCAN+U+rVV10 (U = 2.5 eV on Fe)", "starting_structure": "a calculated one from the Alexandria database"}, "values": {"electron_mass_mₑ": 1.5, "electron_masses_by_direction_mₑ": {"at 5° from the normal to the ab plane": 0.57, "along b": 6.8, "at 5° from a": 12}, "electron_density_of_states_mass_mₑ": 1.8, "effective_density_of_conduction_states_at_300_K_per_cm3": 6e+19, "conduction_bottom_at": "zone-boundary point k = (0, 1, 0)", "distance_to_the_next_conduction_band_of_its_spin_eV": 0.27, "distance_to_the_conduction_bottom_of_the_other_spin_eV": 0.62, "hole_mass_mₑ": 2.1, "hole_masses_by_direction_mₑ": {"along b": 1.6, "at 18° from [101]": 1.7, "at 23° from [10−1]": 4.9}, "hole_density_of_states_mass_mₑ": 1.3, "effective_density_of_valence_states_at_300_K_per_cm3": 3.6e+19, "valence_top_at": "zone-boundary point k = (0, 1, 0)", "distance_to_the_next_valence_band_of_its_spin_eV": 0.26, "distance_to_the_valence_top_of_the_other_spin_eV": 0.55}, "ground_state": {"method": "r²SCAN+U+rVV10", "program": "dft", "energy_above_hull_meV_per_atom": 154, "magnetic_order": "ferromagnetic", "kind_of_order_is_decided_in_this_method": false}, "notes_on_the_results": {"notes": ["The gap of these bands, 0.28 eV, is well under HSE06's, 0.88, but HSE06 can overstate the gaps of such compounds, so either may be the nearer.", "The real crystal may be a metal, without these band edges.", "The remaining notes are on the crystal's structure and ground state.", "The crystal's relaxation moved far from the starting structure.", "The magnetic order is undecided, since the lowest states are too close to rank with confidence.", "The gap depends on the order: in r²SCAN+U+rVV10 and on the same k-points, another state, with opposed spins and no net moment, has a gap that is 0.12 eV wider."]}, "run_times": {"this_property": ["r²SCAN+U+rVV10 single point with band energies, 5 runs (14 atoms, 144 k-points, spin-polarised): from 55 s (bands at 261 k-points) to 2.2 min (bands at 320 k-points) on 16 vCPUs (Intel Xeon), summing to 6.8 min.", "BoltzTraP2, band interpolation and Boltzmann transport (14 atoms, 4 bands, 550 irreducible k-points): 4 s on 4 vCPUs (AMD EPYC).", "Together these used 1.8 vCPU-hours."]}}